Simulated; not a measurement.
{"what": "the N 1s, Ge 2p and O 1s XPS lines at a defect", "defect": "a dangling bond on Ge, backed by three Ge", "passivant": "N in place of the Ge", "place": "0.3 Å into the Ge from interface 1, the upper (001) face of Ge under Al₂O₃", "stack": "Al₂O₃ on Ge(001)", "series": ["XPS lines: one dangling bond's passivants (at H104, a dangling bond on Ge, backed by three Ge) in a stack of Al₂O₃ on Ge(001), by the passivant", "XPS lines: N in place of the Ge on the dangling bonds in a stack of Al₂O₃ on Ge(001)"], "model": "The clean cell has 242 atoms and is 11.4 × 11.4 Å in the plane. It repeats 17 Å of Ge and 13 Å of amorphous Al₂O₃, with no vacuum. The cell is a periodic stack of 17 Å of Ge(001), at its own r²SCAN lattice in the plane, and 13 Å of amorphous Al₂O₃, of about 3.1 g/cm³. The channel's two faces have 25 Ge–O and 4 Ge–H bonds, and 2 Ge–Ge between their own atoms. The film has just enough oxygen to close every shell. The learned potentials NEP89 and PET-MAD melted the film and cooled it over about 140 ps, with restraints that kept the faces' chosen bonds, the layers and a small dipole, and kept it from crystallising. It was chosen from several such quenches for a clean gap and a weak field in the channel, in r²SCAN. r²SCAN made and undid 12 defects in it, to let it settle, and relaxed its atoms and its period. A real interface has many local structures, and this is only one model. ", "method": "XPS binding energies by ΔSCF in VASP 6.6.1, with plane waves to 420 eV and PAW potentials, in the screened hybrid HSE06, the meta-GGA r²SCAN and the GGA PBEsol, each self-consistent. A binding energy is the total energy with one core electron taken from one atom, less the ground state's, with the atoms held. The valence electrons relax about the hole. The hole is spherical and has no spin, and the other core electrons are frozen, so there are no multiplets, spin–orbit splittings, satellites or widths. The structures were relaxed beforehand in our DFT code's HSE06. The runs have the one k-point (¼, ¼, ¼). The electron leaves the cell, and the hole's periodic images are removed by this study's own solution of Komsa and Pasquarello's model, with the layers' calculated optical permittivities. That leaves a lone hole at its nearest interface, with the thick layer on each side going on for ever, and with any layer of under 8.5 Å between them as it is. No layer has free carriers. The defect has the lowest form that a search found near its site, from starts that were built by rule or proposed by learned potentials. It's named as it was built, and its bonds show what it became. Only a few of the added and near atoms have a hole. Most near ones were picked for a bond to an added atom or for the largest change of their potential in our DFT code, so they aren't typical. Each charge has the spin that a search for lower electronic states found in our DFT code, and keeps it with the hole. Of the charges that stayed at the defect, those given are up to three that HSE06 has lowest as the Fermi level crosses the gap of Ge, with the one at its top, and the neutral one of a bare O vacancy. None under −4 was tried, and those over +4 only for some impurities and added protons. The defect's own images are removed by that model too, with static permittivities, and its cell is lined up with the clean stack at the far atoms. The PAW files are Al_GW, Ge_d_GW, H, N and O. VASP's warning from BRMIX comes once, as a charged cell's run starts from neutral atoms' densities, and is harmless there. Where mixing didn't settle, a run went on by direct minimisation, and any error from FEXCP is that first try's.", "known_errors": "Against measurements, this study's HSE06 values (r²SCAN's at metals) were off on average by 0.32 eV (28.4%) in 55 shifts of atoms at interfaces or defects (with the right sign in 50 of the 51 of 0.3 eV or more), 0.33 eV (12.1%) in 16 shifts between layers (with the right sign in 16 of the 16 of 0.3 eV or more) and 0.42 eV (42% of a typical shift of 1 eV) in 38 lines counted from another element's or from a metal's Fermi level. Our marks are 25% with nine right signs in ten for each of the first two groups, and 0.5 eV for the third. By those, the first misses. Without GeO₂'s values, whose miss led us to change Ge's PAW file, the first group was 0.29 eV (26.6%) off, and the first misses. 49 more measured values have no calculated one. A measured peak's assignment to a bonding is itself often inferred, and some were measured on another shell, as Ga's and Ge's 3d. Of the shifts in the first two groups, Ge's 5 were 0.70 eV (39%) off, too small; O's 12 were 0.50 eV (32.1%) off. As a test of the frozen core, HSE06's shifts between gas molecules were set against all-electron ΔSCF in PySCF: N 1s was, on average over 5 shifts, 0.07 eV (2%) off; Ge 2p was, on average over 4 shifts, 0.04 eV (1%) too large; O 1s was, on average over 15 shifts, 0.02 eV (1%) off. In r²SCAN, a cell of twice the area moved six shifts in three clean stacks by up to 0.04 eV (4% of a shift of 1 eV), and a 4 × 4 mesh of k-points by up to 0.01. A shift between two layers includes this model's interface dipole. Its error can only be judged from the band offsets, which have the functional's own error too. In our DFT code's HSE06 its barrier for holes from Ge into amorphous Al₂O₃, as a mean over its interfaces, is 0.90 eV (28%) under one laboratory's measurement. Over this study's defects the size checks average 0.02, 0.03 and 0.07 eV at charges 0, ±1 and ±2 (about 9, 3 and 6% of the initial-state changes), though far-reaching forms have none. At ±3 and ±4, where few have one, the correction for the defect's images averages 0.4 eV (25%). No higher charge has one, so those are the least sure. ", "notes": ["An unpaired electron splits the lines of the atoms that it lies on, and the values are of the mean.", "No value is given where the ground state's electrons don't lie as in the state that was relaxed. That is so in r²SCAN and PBEsol for N243 in charge −1, Ge87 in charge −1 and O105 in charge −1."], "conventions": "A shift is positive where the binding energy is higher, and counts from a layer's mean line in the clean stack: Ge 2p from that of the Ge and O 1s from that of the amorphous Al₂O₃. A mean line is that of the layer's regular inner atoms, with their mean initial state and the mean screening of up to three of them. A shift's initial-state part is that of the core's Kohn–Sham level in the ground state, and its final-state part is the rest, which comes from how the hole is screened. Each binding energy is calculated as a difference from the same line in a gas, and put on an absolute scale by the measured N 1s at 405.56 eV in NH₃ (as given in Huang, J. Chem. Theory Comput., 20, 7990, 2024) and O 1s at 539.9 eV in H₂O (as given in Huang, J. Chem. Theory Comput., 20, 7990, 2024). A shift uses no measured value. The valence edge of Ge is its bulk's, at the layer's middle in the clean stack, in each functional's own bands, and a crystal's includes spin–orbit coupling. Its distance from this cell's last filled level is our DFT code's, with r²SCAN's for PBEsol. A measurement from the Fermi level is higher by that level's height over the edge. An IAO charge is an atom's charge in our DFT code's intrinsic atomic orbitals, in HSE06, without the hole. Atoms keep their numbers in the clean stack. A depth counts from the plane that divides two layers, which an interface's own atoms can lie on either side of. Interface 1 is the upper (001) face of Ge under Al₂O₃. Interface 2 is the lower (001) face of Ge under Al₂O₃. Added atoms follow the last. A change is an atom's binding energy with the defect, less its own in the clean stack. Places in Å count from the defect's centre, with z across the layers.", "mean_lines_of_the_clean_stack": [{"line": "Ge 2p", "layer": "Ge", "inner_atoms": 64, "of_which_a_hole_counts_in_the_mean": 1, "shift_eV": "the zero", "Ge 2p binding energy from the valence edge of Ge, less that of gaseous GeH₄ from the vacuum, eV": {"HSE06": -7.52, "r²SCAN": -7.44, "PBEsol": -7.23}, "standard_deviation_of_their_initial_state_shifts_in_PBEsol_eV": 0.06, "slope_of_the_layer's_initial_state_shifts_along_z_in_PBEsol_eV_per_nm": 0.0, "part of the line that is screening by the other layers, in the continuum model, eV": 0.02}, {"line": "O 1s", "layer": "amorphous Al₂O₃", "inner_atoms": 52, "of_which_a_hole_counts_in_the_mean": 3, "shift_eV": "the zero", "O 1s binding energy from the valence edge of Ge, eV": {"HSE06": 530.68, "r²SCAN": 530.97, "PBEsol": 531.19}, "standard_deviation_of_their_initial_state_shifts_in_PBEsol_eV": 0.46, "slope_of_the_layer's_initial_state_shifts_along_z_in_PBEsol_eV_per_nm": 0.0, "part of the line that is screening by the other layers, in the continuum model, eV": -0.18}], "the_same_atoms_in_the_clean_stack": [{"atom": "Ge87", "place": "2.1 Å into the Ge from interface 1", "bonds_angstrom": {"Ge96": 2.404, "Ge93": 2.408, "Ge79": 2.433, "Ge78": 2.444}, "iao_charge": -0.09, "Ge 2p shift, eV": {"HSE06": -0.32, "r²SCAN": -0.32, "PBEsol": -0.3}, "parts_of_PBEsol's_shift_eV": {"initial_state": -0.33, "final_state": 0.03}}, {"atom": "O105", "place": "1.3 Å into the amorphous Al₂O₃ from interface 1", "bonds_angstrom": {"Ge94": 1.851, "Al199": 1.887, "Al153": 1.898}, "bond_angles_degrees": [94, 99, 167], "iao_charge": -0.83, "O 1s shift, eV": {"HSE06": -0.29, "r²SCAN": -0.34, "PBEsol": -0.33}, "parts_of_PBEsol's_shift_eV": {"initial_state": 0.71, "final_state": -1.04}}], "with_the_defect": [{"charge": "0", "net_spin_moment_mu_B": 0, "Fermi levels at which our DFT code's HSE06 has it lowest of the charges that stayed at the defect, in eV over the valence edge of Ge where that layer comes nearest, in a gap of 0.67 eV": [0.0, 0.61], "place": "1.1 Å into the Ge from interface 1", "new_bonds_angstrom": {"Ge82–N243": 1.89, "Ge87–N243": 1.92, "Ge94–N243": 2.01}, "atoms_with_a_hole": [{"atom": "N243", "which": "added", "place": "1.1 Å into the Ge from interface 1", "bonds_angstrom": {"Ge82": 1.889, "Ge87": 1.916, "Ge94": 2.01}, "bond_angles_degrees": [111, 116, 126], "iao_charge": -0.83, "N 1s binding energy from the valence edge of Ge, eV": {"HSE06": 396.79, "r²SCAN": 396.85, "PBEsol": 397.09}}, {"atom": "Ge87", "which": "bonded to the added N", "place": "1.9 Å into the Ge from interface 1", "bonds_angstrom": {"N243": 1.916, "Ge78": 2.432, "Ge96": 2.487, "Ge79": 2.545}, "iao_charge": 0.34, "Ge 2p shift, eV": {"HSE06": 0.23, "r²SCAN": 0.17, "PBEsol": 0.08}, "parts_of_PBEsol's_shift_eV": {"initial_state": 0.04, "final_state": 0.04}, "change_eV": {"HSE06": 0.55, "r²SCAN": 0.49, "PBEsol": 0.38}, "parts_of_PBEsol's_change_eV": {"initial_state": 0.36, "final_state": 0.02}}, {"atom": "O105", "which": "3.4 Å from the defect's centre", "place": "1.2 Å into the amorphous Al₂O₃ from interface 1", "bonds_angstrom": {"Al153": 1.877, "Ge94": 1.885, "Al199": 1.928}, "bond_angles_degrees": [93, 98, 167], "iao_charge": -0.85, "O 1s shift, eV": {"HSE06": -0.44, "r²SCAN": -0.5, "PBEsol": -0.53}, "parts_of_PBEsol's_shift_eV": {"initial_state": 0.59, "final_state": -1.12}, "change_eV": {"HSE06": -0.15, "r²SCAN": -0.16, "PBEsol": -0.2}, "parts_of_PBEsol's_change_eV": {"initial_state": -0.12, "final_state": -0.08}}], "near_atoms_angstrom": {"N243": [0.0, 0.0, 0.0], "Ge82": [-1.62, 0.66, -0.71], "Ge87": [0.64, -1.62, -0.79], "Ge94": [1.15, 1.49, 0.72], "O131": [-0.28, 2.23, 1.71], "Ge78": [2.34, -0.58, -2.19], "Ge77": [-0.65, 2.32, -2.26], "O105": [1.98, 1.31, 2.4], "Ge86": [3.47, 0.77, -0.4], "O189": [-0.87, 0.32, 3.53], "Al153": [0.37, 1.48, 3.34], "Ge85": [0.87, 3.53, -0.77], "Ge69": [0.83, 0.83, -3.56], "Ge96": [1.81, -3.4, 0.5], "Ge90": [-3.42, 1.9, 0.57], "Ge74": [-3.34, -0.67, -2.05], "Ge79": [-0.75, -3.3, -2.11]}, "PBEsol's initial-state changes of the near atoms' lines, with no hole, eV": {"Ge82 2p": 0.27, "Ge87 2p": 0.36, "Ge94 2p": 0.2, "O131 1s": 0.22, "Ge78 2p": -0.04, "Ge77 2p": -0.09, "O105 1s": -0.12, "Ge86 2p": 0.09, "O189 1s": -0.28, "Al153 2p": -0.1, "Ge85 2p": -0.13, "Ge69 2p": -0.04, "Ge96 2p": -0.01, "Ge90 2p": -0.04, "Ge74 2p": 0.02, "Ge79 2p": 0.01}}, {"charge": "−1", "net_spin_moment_mu_B": 1, "Fermi levels at which our DFT code's HSE06 has it lowest of the charges that stayed at the defect, in eV over the valence edge of Ge where that layer comes nearest, in a gap of 0.67 eV": [0.61, 0.67], "place": "1.1 Å into the Ge from interface 1", "new_bonds_angstrom": {"Ge82–N243": 1.89, "Ge87–N243": 1.91, "Ge94–N243": 2.01}, "atoms_with_a_hole": [{"atom": "N243", "which": "added", "place": "1.1 Å into the Ge from interface 1", "bonds_angstrom": {"Ge82": 1.891, "Ge87": 1.915, "Ge94": 2.005}, "bond_angles_degrees": [111, 115, 126], "iao_charge": -0.84, "N 1s binding energy from the valence edge of Ge, eV": {"HSE06": 396.34}}, {"atom": "Ge87", "which": "bonded to the added N", "place": "1.9 Å into the Ge from interface 1", "bonds_angstrom": {"N243": 1.915, "Ge78": 2.441, "Ge96": 2.474, "Ge79": 2.543}, "iao_charge": 0.32, "Ge 2p shift, eV": {"HSE06": -0.23}, "change_eV": {"HSE06": 0.09}}, {"atom": "O105", "which": "3.4 Å from the defect's centre", "place": "1.3 Å into the amorphous Al₂O₃ from interface 1", "bonds_angstrom": {"Al153": 1.873, "Al199": 1.898, "Ge94": 1.905}, "bond_angles_degrees": [93, 99, 167], "iao_charge": -0.85, "O 1s shift, eV": {"HSE06": -0.77}, "change_eV": {"HSE06": -0.48}}], "near_atoms_angstrom": {"N243": [0.0, 0.0, 0.0], "Ge82": [-1.63, 0.65, -0.71], "Ge87": [0.64, -1.61, -0.81], "Ge94": [1.14, 1.49, 0.7], "O131": [-0.29, 2.24, 1.71], "Ge78": [2.35, -0.57, -2.2], "Ge77": [-0.66, 2.32, -2.27], "O105": [1.99, 1.33, 2.4], "Ge86": [3.48, 0.83, -0.41], "O189": [-0.87, 0.34, 3.53], "Al153": [0.37, 1.5, 3.32], "Ge85": [0.89, 3.54, -0.8], "Ge69": [0.84, 0.85, -3.57], "Ge96": [1.8, -3.4, 0.45], "Ge90": [-3.43, 1.9, 0.53], "O234": [-0.17, -2.97, 2.62], "Ge79": [-0.73, -3.29, -2.14]}}], "agreement_of_the_functionals_on_the_changes": {"margin": 0.1, "all methods": {"on_each_atom's_sign": {"agree": 2, "disagree": 0}, "on_each_pair's_order": {"agree": 1, "disagree": 0}}, "r²SCAN against HSE06": {"on_each_atom's_sign": {"agree": 2, "disagree": 0}, "on_each_pair's_order": {"agree": 1, "disagree": 0}, "mean_difference": -0.035, "mean_absolute_difference_as_percent_of_the_mean_size": 10.0, "mean_absolute_difference_in_changes_between_atoms_as_percent_of_their_mean_size": 7.1}, "PBEsol against HSE06": {"on_each_atom's_sign": {"agree": 2, "disagree": 0}, "on_each_pair's_order": {"agree": 1, "disagree": 0}, "mean_difference": -0.11, "mean_absolute_difference_as_percent_of_the_mean_size": 31.4, "mean_absolute_difference_in_changes_between_atoms_as_percent_of_their_mean_size": 17.1}}, "median minutes for one hole on 32 CPUs, with each functional starting from the last one's orbitals": {"PBEsol": 9.0, "r²SCAN": 10.0, "HSE06": 69.3}, "run_times": ["single points of the ground state in VASP, in PBEsol, then r²SCAN, then HSE06, 3 runs (241 to 242 atoms): 6,086 to 11,172 s each on 32 vCPUs (AMD EPYC, Intel Xeon).", "single points with a core hole in VASP, in PBEsol, then r²SCAN, then HSE06, 12 runs (241 to 242 atoms): 3,131 to 12,195 s each on 32 vCPUs (AMD EPYC, Intel Xeon)."]}